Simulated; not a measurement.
{"formula": "SrSeO4", "space_group": "P2_1/c", "property": "an insulator's quasiparticle gap, as photoemission measures it", "method": {"name": "a repeat of G₀W₀, starting from the crystal as relaxed in r²SCAN", "program": "VASP 6.6.1", "settings": {"start": "r²SCAN"}, "as_run": ["G₀W₀ was repeated only on a coarser k-mesh and with the smaller bases, with no estimate of the repeat's own error. The corrections for finer meshes and for the largest basis are our DFT code's in both results, and are unchecked."], "by_quantity": ["band gap, least direct gap: G₀W₀ from r²SCAN"], "the_first_calculation_in_general": "One step of many-body perturbation theory corrects a starting functional's band edges for screened exchange and correlation. Excitons, phonons and spin–orbit coupling, which usually lower absorption edges, are left out. Started from r²SCAN it averaged 0.1 eV above 24 simple solids' measured gaps, and started from HSE06 0.3, scattering by 0.2. From r²SCAN, shallow filled d levels left gaps too narrow, by 1.4 eV in CuCl and 0.5 in ZnO, probably partly because our basis is incomplete. Our DFT code calculates the quasiparticle levels. Our own scripts extrapolate them in plane waves and k-points, interpolate the corrections onto the crystal's denser bands, and for heavy atoms may estimate spin–orbit coupling from its effect in r²SCAN."}, "caution": "Some of these results are doubtful; see the notes after them.", "values": {"band_gap_by_G₀W₀_from_r²SCAN_in_eV": 7.4, "least_direct_gap_by_G₀W₀_from_r²SCAN_in_eV": 7.43, "excess_of_the_least_direct_gap_over_the_band_gap_by_G₀W₀_from_r²SCAN_in_eV": 0.02}, "structure": {"cell": {"a": 6.871, "b": 7.355, "c": 8.665, "beta": 127.03}, "sites": [["Sr", "4e", 0.1787, 0.1567, 0.2795], ["Se", "4e", 0.3085, 0.665, 0.1935], ["O", "4e", 0.1165, 0.6621, 0.6148], ["O", "4e", 0.1913, 0.5047, 0.2469], ["O", "4e", 0.3287, 0.6099, 0.0194], ["O", "4e", 0.4108, 0.2152, 0.1241]], "relaxed_in": "r²SCAN", "starting_structure": "a measured one from the Crystallography Open Database"}, "notes_on_the_results": {"notes": ["VASP repeated G₀W₀ from r²SCAN on the ground state's structure, with its own PAW files, on 2 k-points. A band edge lies off that mesh, so the two codes are taken to differ there as they do on it. VASP also repeated the runs that extrapolate the basis, up to a cutoff of 165 eV in the screening, on a coarse mesh. The corrections for finer meshes and higher cutoffs are our DFT code's.", "Band gap by G₀W₀: 7.40 eV with VASP's runs in place of those of our DFT code, against 7.39 from our DFT code alone. The least direct gap is 7.43 eV, against 7.42.", "G₀W₀ was repeated only on a coarser k-mesh and with the smaller bases, with no estimate of the repeat's own error. The corrections for finer meshes and for the largest basis are our DFT code's in both results, and are unchecked."]}, "run_times": {"this_calculation": ["VASP, G₀W₀@r²SCAN quasiparticle energies with their ground state, 2 runs (24 atoms, 2 k-points): 9.3 min (976 bands, 105 eV screening cutoff) and 11 min (912 bands, 100 eV screening cutoff) on 16 vCPUs (Intel Xeon).", "VASP, G₀W₀@r²SCAN quasiparticle energies with their ground state (24 atoms, 2 k-points, 1,800 bands, 165 eV screening cutoff): 9.3 min on 60 vCPUs (Intel Xeon).", "Together these used 15 vCPU-hours."]}}